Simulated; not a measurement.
{"formula": "PuOBr", "space_group": "P4/nmm", "property": "Bader charges", "method": {"name": "r²SCAN+U (U = 1 eV on Pu), with Bader's analysis of the density", "program": "our DFT code", "known_error": "In our tests on over 100 crystals, our DFT code's and VASP's mean charges of an element differed by 0.01 e in the median, and by about 0.3 e at most, in perchlorates, where our DFT code's match a calculation with all the electrons."}, "notes": ["A Bader charge is not an oxidation state: in a salt it's usually smaller, and in an alloy it also counts how the atoms share the space.", "Our own script averages the atoms' charges, and gives any maximum of the density on a bond between two like atoms of a non-metal or metalloid to those atoms.", "The values leave out spin–orbit coupling.", "The remaining notes are on the crystal's structure and ground state.", "r²SCAN+U can choose the wrong magnetic order, or give one to a crystal that really has none."], "caution": "The crystal's structure or ground state is in some doubt; see the notes after the results.", "values": {"mean_charges_e": {"Pu": 2.07, "O": -1.33, "Br": -0.74}, "mean_basin_volumes_Å3": {"Pu": 19.6, "O": 12.0, "Br": 34.4}}, "structure": {"origin_choice": 2, "cell": {"a": 3.982, "c": 8.322}, "sites": [["Pu", "2c", 0.25, 0.25, 0.1472], ["O", "2a", 0.75, 0.25, 0], ["Br", "2c", 0.25, 0.25, 0.6618]], "relaxed_in": "r²SCAN+U (U = 1 eV on Pu)", "starting_structure": "a measured one from the Crystallography Open Database"}, "ground_state": {"method": "r²SCAN+U", "program": "our DFT code", "energy_above_hull_meV_per_atom": 0, "magnetic_order": "ferromagnetic", "kind_of_order_is_decided_in_this_method": false}, "notes_on_the_results": {"notes": ["The remaining notes are on the crystal's structure and ground state.", "Its volume ends 8% larger and its cell's c ends 10% longer than in the measured structure from which it began, which is beyond the usual error.", "The ground state's moments on plutonium are the spins alone, without the orbital moments that spin–orbit coupling brings. The real moments on plutonium, and their order, may be quite different, or they may vanish.", "The magnetic order is undecided, since the lowest states are too close to rank with confidence.", "An order of the f orbitals shifts atoms by up to 0.05 Å, which is averaged out in the structure that is given."]}, "run_times": {"this_property": ["Our DFT code, r²SCAN+U single point with Bader charges (6 atoms, 320 k-points, spin-polarised): 2.3 min on 4 vCPUs (AMD EPYC)."]}}